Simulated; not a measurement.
{"formula": "Bi2S3", "space_group": "Pnma", "property": "permittivity and refractive index", "units": {}, "notes": ["The starting structure is a measured one from the Crystallography Open Database, with 20 atoms in the primitive cell.", "A method without structure_from relaxed the crystal itself. Its time sums all of its runs on this crystal, with any search of magnetic orders. A method with structure_from starts from that ground state, whose runs its time leaves out, and so does one with relaxed_again_from, which then relaxes the crystal by its own method. Runs on elements and free atoms, which many crystals share, are mostly left out too. Machines differ, so like runs' times can differ severalfold. K-points are counted before symmetry."], "notes_on_several_methods": [{"methods": ["B3LYP", "HSE06", "PBE0", "r²SCAN0", "r²SCANh"], "note": "The force constants come from a coarser k-mesh than usual, and are corrected by the change that r²SCAN shows between the two."}], "caution": "Some of these results are doubtful; see the notes after them.", "calculated": {"the local density approximation": [{"method": "LDA", "program": "our DFT code", "structure_from": "LDA", "calculation": "the dielectric response", "qualified_as": {"refractive index": "of the electrons alone, at long wavelengths", "birefringence": "of the electrons alone, at long wavelengths; in size"}, "caution": "Some of these results are doubtful; see the notes after them.", "values": {"static permittivity": 69.0, "electronic permittivity": 16.5, "refractive index": 4.06, "birefringence": 0.394}, "details": {"static permittivity": "a mean over directions, with 33.5 along a, 86 along b and 87.6 along c of the calculated Pnma cell", "electronic permittivity": "a mean over directions, with 14.5 along a, 17.3 along b and 17.7 along c of the calculated Pnma cell", "refractive index": "a mean over directions, with 3.81 along a, 4.16 along b and 4.2 along c of the calculated Pnma cell"}, "vCPU_hours": 13, "longest_run": "Our DFT code, LDA DFPT Γ-point phonons, permittivity and Born charges with their ground state (20 atoms, 48 k-points, 256-point k-mesh for the field's response in a reduced basis): 23 min on 16 vCPUs (Intel Xeon)", "notes_on_the_results": {"notes": ["In LDA, whose gaps are usually too narrow, the least direct gap is only 1.17 eV, and spin–orbit coupling is left out, so the index and the figures that follow from it may be far off."]}}], "GGAs": [{"method": "BLYP", "program": "our DFT code", "structure_from": "BLYP", "calculation": "the dielectric response", "qualified_as": {"refractive index": "of the electrons alone, at long wavelengths", "birefringence": "of the electrons alone, at long wavelengths; in size"}, "caution": "Some of these results are doubtful; see the notes after them.", "values": {"electronic permittivity": 8.65, "refractive index": 2.94, "birefringence": 1.09}, "details": {"electronic permittivity": "a mean over directions, with 5.04 along a, 11.1 along b and 9.76 along c of the calculated Pnma cell", "refractive index": "a mean over directions, with 2.25 along a, 3.34 along b and 3.12 along c of the calculated Pnma cell"}, "vCPU_hours": 2.3, "longest_run": "Our DFT code, BLYP DFPT Γ-point phonons, permittivity and Born charges with their ground state (20 atoms, 40 k-points, 576-point k-mesh for the field's response in a reduced basis): 8.7 min on 16 vCPUs (Intel Xeon)", "notes_on_the_results": {"notes": ["Its relaxation moved far from the starting structure, so its bonding may differ from the real crystal's.", "In BLYP, whose gaps are usually too narrow, the least direct gap is only 1.35 eV, and spin–orbit coupling is left out, so the index and the figures that follow from it may be far off.", "The static permittivity is too unsure to count as a result. A polar vibration, at 11 cm⁻¹, is too near zero to tell whether the crystal would distort, since for such a vibration a real frequency under 20 cm⁻¹ can't be told from an imaginary one.", "Its layers, chains or molecules are all but unbound in this functional, so its volume probably depends on where the relaxation stopped."]}}, {"method": "PBE", "program": "our DFT code", "structure_from": "PBE", "calculation": "the dielectric response", "qualified_as": {"refractive index": "of the electrons alone, at long wavelengths", "birefringence": "of the electrons alone, at long wavelengths; in size"}, "caution": "Some of these results are doubtful; see the notes after them.", "values": {"static permittivity": 62.7, "electronic permittivity": 12.2, "refractive index": 3.49, "birefringence": 0.7}, "details": {"static permittivity": "a mean over directions, with 17.2 along a, 83.5 along b and 87.5 along c of the calculated Pnma cell", "electronic permittivity": "a mean over directions, with 9.16 along a, 13.9 along b and 13.5 along c of the calculated Pnma cell", "refractive index": "a mean over directions, with 3.03 along a, 3.73 along b and 3.68 along c of the calculated Pnma cell"}, "vCPU_hours": 8.8, "longest_run": "Our DFT code, PBE DFPT Γ-point phonons, permittivity and Born charges with their ground state (20 atoms, 40 k-points, 504-point k-mesh for the field's response in a reduced basis): 33 min on 16 vCPUs (Intel Xeon)", "notes_on_the_results": {"notes": ["In PBE, whose gaps are usually too narrow, the least direct gap is only 1.38 eV, and spin–orbit coupling is left out, so the index and the figures that follow from it may be far off."]}}, {"method": "PBEsol", "program": "our DFT code", "structure_from": "PBEsol", "calculation": "the dielectric response", "qualified_as": {"refractive index": "of the electrons alone, at long wavelengths", "birefringence": "of the electrons alone, at long wavelengths; in size"}, "caution": "Some of these results are doubtful; see the notes after them.", "values": {"static permittivity": 67.5, "electronic permittivity": 15.3, "refractive index": 3.91, "birefringence": 0.457}, "details": {"static permittivity": "a mean over directions, with 28.3 along a, 85.8 along b and 88.3 along c of the calculated Pnma cell", "electronic permittivity": "a mean over directions, with 13 along a, 16.3 along b and 16.5 along c of the calculated Pnma cell", "refractive index": "a mean over directions, with 3.61 along a, 4.04 along b and 4.07 along c of the calculated Pnma cell"}, "vCPU_hours": 9.2, "longest_run": "Our DFT code, PBEsol DFPT permittivity and Born charges with their ground state (20 atoms, 216 k-points, 864-point k-mesh for the field's response in a reduced basis): 12 min on 32 vCPUs (AMD EPYC)", "notes_on_the_results": {"notes": ["In PBEsol, whose gaps are usually too narrow, the least direct gap is only 1.26 eV, and spin–orbit coupling is left out, so the index and the figures that follow from it may be far off."]}}, {"method": "PBEsol", "program": "our DFT code", "structure_from": "r²SCAN+rVV10", "calculation": "the electrons' response", "qualified_as": {"electronic permittivity": "on the structure from r²SCAN+rVV10", "refractive index": "on the structure from r²SCAN+rVV10, of the electrons alone, at long wavelengths", "birefringence": "on the structure from r²SCAN+rVV10, of the electrons alone, at long wavelengths; in size"}, "values": {"electronic permittivity": 14.0, "refractive index": 3.74, "birefringence": 0.557}, "details": {"electronic permittivity": "a mean over directions, with 11.3 along a, 15.3 along b and 15.3 along c of the calculated Pnma cell", "refractive index": "a mean over directions, with 3.36 along a, 3.91 along b and 3.91 along c of the calculated Pnma cell"}, "vCPU_hours": 0.68, "longest_run": "Our DFT code, PBEsol DFPT permittivity and Born charges with their ground state (20 atoms, 32 k-points, 160-point k-mesh for the field's response in a reduced basis): 2.5 min on 16 vCPUs (Intel Xeon)"}, {"method": "revPBE", "program": "our DFT code", "structure_from": "revPBE", "calculation": "the dielectric response", "qualified_as": {"refractive index": "of the electrons alone, at long wavelengths", "birefringence": "of the electrons alone, at long wavelengths; in size"}, "caution": "Some of these results are doubtful; see the notes after them.", "values": {"static permittivity": 35.0, "electronic permittivity": 7.13, "refractive index": 2.67, "birefringence": 1.26}, "details": {"static permittivity": "a mean over directions, with 4.79 along a, 47 along b and 53.2 along c of the calculated Pnma cell", "electronic permittivity": "a mean over directions, with 3.45 along a, 9.72 along b and 8.21 along c of the calculated Pnma cell", "refractive index": "a mean over directions, with 1.86 along a, 3.12 along b and 2.87 along c of the calculated Pnma cell"}, "vCPU_hours": 7.5, "longest_run": "Our DFT code, revPBE DFPT permittivity and Born charges with their ground state (20 atoms, 84 k-points, 336-point k-mesh for the field's response in a reduced basis): 12 min on 16 vCPUs (Intel Xeon)", "notes_on_the_results": {"notes": ["Its relaxation moved far from the starting structure, so its bonding may differ from the real crystal's.", "Its layers, chains or molecules are all but unbound in this functional, so its volume probably depends on where the relaxation stopped."]}}, {"method": "RPBE", "program": "our DFT code", "structure_from": "RPBE", "calculation": "the dielectric response", "qualified_as": {"refractive index": "of the electrons alone, at long wavelengths", "birefringence": "of the electrons alone, at long wavelengths; in size"}, "caution": "Some of these results are doubtful; see the notes after them.", "values": {"static permittivity": 37.3, "electronic permittivity": 7.21, "refractive index": 2.69, "birefringence": 1.23}, "details": {"static permittivity": "a mean over directions, with 4.91 along a, 49.4 along b and 57.5 along c of the calculated Pnma cell", "electronic permittivity": "a mean over directions, with 3.59 along a, 9.76 along b and 8.29 along c of the calculated Pnma cell", "refractive index": "a mean over directions, with 1.89 along a, 3.12 along b and 2.88 along c of the calculated Pnma cell"}, "vCPU_hours": 8.0, "longest_run": "Our DFT code, RPBE DFPT Γ-point phonons with their ground state (20 atoms, 84 k-points): 17 min on 16 vCPUs (Intel Xeon)", "notes_on_the_results": {"notes": ["Its relaxation moved far from the starting structure, so its bonding may differ from the real crystal's.", "Its layers, chains or molecules are all but unbound in this functional, so its volume probably depends on where the relaxation stopped."]}}], "GGAs with dispersion forces": [{"method": "PBE+D3", "program": "our DFT code", "structure_from": "PBE+D3", "calculation": "the dielectric response", "qualified_as": {"refractive index": "of the electrons alone, at long wavelengths", "birefringence": "of the electrons alone, at long wavelengths; in size"}, "caution": "Some of these results are doubtful; see the notes after them.", "values": {"static permittivity": 67.6, "electronic permittivity": 14.9, "refractive index": 3.86, "birefringence": 0.397}, "details": {"static permittivity": "a mean over directions, with 29.7 along a, 84.1 along b and 89.1 along c of the calculated Pnma cell", "electronic permittivity": "a mean over directions, with 13 along a, 15.7 along b and 16 along c of the calculated Pnma cell", "refractive index": "a mean over directions, with 3.6 along a, 3.97 along b and 4 along c of the calculated Pnma cell"}, "vCPU_hours": 7.5, "longest_run": "Our DFT code, PBE+D3 DFPT permittivity and Born charges with their ground state (20 atoms, 216 k-points, 864-point k-mesh for the field's response in a reduced basis): 17 min on 16 vCPUs (Intel Xeon)", "notes_on_the_results": {"notes": ["In PBE+D3, whose gaps are usually too narrow, the least direct gap is only 1.29 eV, and spin–orbit coupling is left out, so the index and the figures that follow from it may be far off."]}}, {"method": "revPBE+D3", "program": "our DFT code", "structure_from": "revPBE+D3", "calculation": "the dielectric response", "qualified_as": {"refractive index": "of the electrons alone, at long wavelengths", "birefringence": "of the electrons alone, at long wavelengths; in size"}, "caution": "Some of these results are doubtful; see the notes after them.", "values": {"static permittivity": 65.9, "electronic permittivity": 15.4, "refractive index": 3.92, "birefringence": 0.306}, "details": {"static permittivity": "a mean over directions, with 34.9 along a, 78.8 along b and 84 along c of the calculated Pnma cell", "electronic permittivity": "a mean over directions, with 13.9 along a, 16 along b and 16.3 along c of the calculated Pnma cell", "refractive index": "a mean over directions, with 3.73 along a, 4 along b and 4.04 along c of the calculated Pnma cell"}, "vCPU_hours": 6.6, "longest_run": "Our DFT code, revPBE+D3 DFPT Γ-point phonons, permittivity and Born charges with their ground state (20 atoms, 48 k-points, 256-point k-mesh for the field's response in a reduced basis): 10 min on 16 vCPUs (Intel Xeon)", "notes_on_the_results": {"notes": ["In revPBE+D3, whose gaps are usually too narrow, the least direct gap is only 1.23 eV, and spin–orbit coupling is left out, so the index and the figures that follow from it may be far off."]}}], "meta-GGAs": [{"method": "r²SCAN", "program": "our DFT code", "structure_from": "r²SCAN+rVV10", "calculation": "the dielectric response", "qualified_as": {"refractive index": "of the electrons alone, at long wavelengths", "birefringence": "of the electrons alone, at long wavelengths; in size"}, "caution": "Some of these results are doubtful; see the notes after them.", "values": {"electronic permittivity": 11.9, "refractive index": 3.45, "birefringence": 0.527}, "details": {"electronic permittivity": "a mean over directions, with 9.6 along a, 13.1 along b and 12.9 along c of the calculated Pnma cell", "refractive index": "a mean over directions, with 3.1 along a, 3.63 along b and 3.59 along c of the calculated Pnma cell"}, "vCPU_hours": 7.8, "longest_run": "Our DFT code, r²SCAN DFPT permittivity and Born charges with their ground state (20 atoms, 32 k-points, 160-point k-mesh for the field's response in a reduced basis): 20 min on 16 vCPUs (Intel Xeon)", "time_is_shared_with": ["r²SCAN+rVV10"]}, {"method": "r²SCAN", "program": "our DFT code", "structure_from": "r²SCAN", "calculation": "the dielectric response", "qualified_as": {"refractive index": "of the electrons alone, at long wavelengths", "birefringence": "of the electrons alone, at long wavelengths; in size"}, "caution": "Some of these results are doubtful; see the notes after them.", "values": {"static permittivity": 63.7, "electronic permittivity": 10.9, "refractive index": 3.31, "birefringence": 0.644}, "details": {"static permittivity": "a mean over directions, with 15.2 along a, 87.7 along b and 88.3 along c of the calculated Pnma cell", "electronic permittivity": "a mean over directions, with 8.35 along a, 12.5 along b and 12 along c of the calculated Pnma cell", "refractive index": "a mean over directions, with 2.89 along a, 3.53 along b and 3.46 along c of the calculated Pnma cell"}, "vCPU_hours": 9.8, "longest_run": "Our DFT code, r²SCAN DFPT Γ-point phonons, permittivity and Born charges with their ground state (20 atoms, 32 k-points, 192-point k-mesh for the field's response in a reduced basis): 37 min on 16 vCPUs (Intel Xeon)"}, {"method": "r²SCAN", "program": "our DFT code", "structure_from": "r²SCAN+D4", "calculation": "the dielectric response", "qualified_as": {"refractive index": "of the electrons alone, at long wavelengths", "birefringence": "of the electrons alone, at long wavelengths; in size"}, "caution": "Some of these results are doubtful; see the notes after them.", "values": {"electronic permittivity": 11.6, "refractive index": 3.41, "birefringence": 0.562}, "details": {"electronic permittivity": "a mean over directions, with 9.22 along a, 13 along b and 12.6 along c of the calculated Pnma cell", "refractive index": "a mean over directions, with 3.04 along a, 3.6 along b and 3.55 along c of the calculated Pnma cell"}, "vCPU_hours": 3.5, "longest_run": "Our DFT code, r²SCAN+D4 finite-difference Γ-point phonons with their ground state (20 atoms, 32 k-points): 7.0 min on 16 vCPUs (Intel Xeon)", "time_is_shared_with": ["r²SCAN+D4"]}, {"method": "r²SCAN with spin–orbit coupling", "program": "our DFT code", "structure_from": "r²SCAN+rVV10", "calculation": "an absorption spectrum with spin–orbit coupling", "qualified_as": {"electronic permittivity": "by independent particles and with the shift to HSE06's gap; a mean over directions", "refractive index": "by independent particles and with the shift to HSE06's gap, at long wavelengths; a mean over directions", "birefringence": "by independent particles and with the shift to HSE06's gap, at long wavelengths; in size"}, "values": {"electronic permittivity": 13.1, "refractive index": 3.62, "birefringence": 0.369}, "vCPU_hours": 43, "longest_run": "Our DFT code, r²SCAN+SOC single point with independent-particle optics (20 atoms, 32 k-points, 864-point k-mesh for the optics, 184 empty bands): 63 min on 32 vCPUs (AMD EPYC)"}, {"method": "r²SCAN+D3", "program": "our DFT code", "structure_from": "r²SCAN+D3", "calculation": "the dielectric response", "qualified_as": {"refractive index": "of the electrons alone, at long wavelengths", "birefringence": "of the electrons alone, at long wavelengths; in size"}, "caution": "Some of these results are doubtful; see the notes after them.", "values": {"static permittivity": 65.7, "electronic permittivity": 11.8, "refractive index": 3.44, "birefringence": 0.533}, "details": {"static permittivity": "a mean over directions, with 18.5 along a, 87.7 along b and 90.8 along c of the calculated Pnma cell", "electronic permittivity": "a mean over directions, with 9.54 along a, 13.1 along b and 12.8 along c of the calculated Pnma cell", "refractive index": "a mean over directions, with 3.09 along a, 3.62 along b and 3.58 along c of the calculated Pnma cell"}, "vCPU_hours": 10, "longest_run": "Our DFT code, r²SCAN+D3 DFPT Γ-point phonons, permittivity and Born charges with their ground state (20 atoms, 32 k-points, 160-point k-mesh for the field's response in a reduced basis): 39 min on 16 vCPUs (Intel Xeon)"}, {"method": "r²SCAN+D4", "program": "our DFT code", "structure_from": "r²SCAN+D4", "calculation": "the dielectric response", "caution": "Some of these results are doubtful; see the notes after them.", "values": {"static permittivity": 65.6}, "details": {"static permittivity": "a mean over directions, with 17.5 along a, 88.4 along b and 90.9 along c of the calculated Pnma cell"}, "vCPU_hours": 3.5, "longest_run": "Our DFT code, r²SCAN+D4 finite-difference Γ-point phonons with their ground state (20 atoms, 32 k-points): 7.0 min on 16 vCPUs (Intel Xeon)", "time_is_shared_with": ["r²SCAN"]}, {"method": "r²SCAN+rVV10", "program": "our DFT code", "structure_from": "r²SCAN+rVV10", "calculation": "the dielectric response", "values": {"static permittivity": 65.8}, "details": {"static permittivity": "a mean over directions, with 18.8 along a, 87.4 along b and 91.2 along c of the calculated Pnma cell"}, "vCPU_hours": 7.8, "longest_run": "Our DFT code, r²SCAN DFPT permittivity and Born charges with their ground state (20 atoms, 32 k-points, 160-point k-mesh for the field's response in a reduced basis): 20 min on 16 vCPUs (Intel Xeon)", "time_is_shared_with": ["r²SCAN"]}, {"method": "r²SCAN+rVV10", "program": "VASP 6.6.1", "structure_from": "r²SCAN+rVV10", "calculation": "the dielectric response", "qualified_as": {"refractive index": "of the electrons alone, at long wavelengths", "birefringence": "of the electrons alone, at long wavelengths; in size"}, "notes": ["VASP calculated the response to a field from finite fields, and the vibrations at Γ from displacements in r²SCAN+rVV10, for the crystal as our DFT code relaxed it."], "values": {"static permittivity": 64.7, "electronic permittivity": 11.9, "refractive index": 3.45, "birefringence": 0.512}, "details": {"static permittivity": "a mean over directions, with 18.8 along a, 85.6 along b and 89.8 along c of the calculated Pnma cell", "electronic permittivity": "a mean over directions, with 9.67 along a, 13.1 along b and 13 along c of the calculated Pnma cell", "refractive index": "a mean over directions, with 3.11 along a, 3.62 along b and 3.6 along c of the calculated Pnma cell"}}, {"method": "r²SCAN+rVV10 with independent particles and r²SCAN+rVV10's gap", "program": "our DFT code", "structure_from": "r²SCAN+rVV10", "calculation": "an absorption spectrum", "qualified_as": {"electronic permittivity": "a mean over directions", "refractive index": "at long wavelengths; a mean over directions", "birefringence": "at long wavelengths; in size"}, "values": {"electronic permittivity": 12.8, "refractive index": 3.57, "birefringence": 0.312}, "vCPU_hours": 1.5, "longest_run": "Our DFT code, r²SCAN+rVV10 single point with independent-particle optics (20 atoms, 32 k-points, 92 empty bands): 21 min on 4 vCPUs (AMD EPYC)"}], "hybrid functionals": [{"method": "B3LYP", "program": "our DFT code", "structure_from": "B3LYP", "calculation": "the dielectric response", "qualified_as": {"refractive index": "of the electrons alone, at long wavelengths", "birefringence": "of the electrons alone, at long wavelengths; in size"}, "caution": "Some of these results are doubtful; see the notes after them.", "values": {"static permittivity": 54.7, "electronic permittivity": 8.19, "refractive index": 2.86, "birefringence": 0.862}, "details": {"static permittivity": "a mean over directions, with 9.19 along a, 87.3 along b and 67.7 along c of the calculated Pnma cell", "electronic permittivity": "a mean over directions, with 5.45 along a, 10.2 along b and 8.91 along c of the calculated Pnma cell", "refractive index": "a mean over directions, with 2.33 along a, 3.2 along b and 2.98 along c of the calculated Pnma cell"}, "vCPU_hours": 195, "longest_run": "Our DFT code, B3LYP DFPT permittivity and Born charges with their ground state (20 atoms, 32 k-points): 5.0 h on 32 vCPUs (AMD EPYC)"}, {"method": "HSE06", "program": "our DFT code", "structure_from": "HSE06", "calculation": "the dielectric response", "qualified_as": {"refractive index": "of the electrons alone, at long wavelengths", "birefringence": "of the electrons alone, at long wavelengths; in size"}, "caution": "Some of these results are doubtful; see the notes after them.", "values": {"static permittivity": 59.1, "electronic permittivity": 10.0, "refractive index": 3.16, "birefringence": 0.676}, "details": {"static permittivity": "a mean over directions, with 13.9 along a, 86.7 along b and 76.8 along c of the calculated Pnma cell", "electronic permittivity": "a mean over directions, with 7.49 along a, 11.6 along b and 10.9 along c of the calculated Pnma cell", "refractive index": "a mean over directions, with 2.74 along a, 3.41 along b and 3.3 along c of the calculated Pnma cell"}, "vCPU_hours": 42, "longest_run": "Our DFT code, HSE06 DFPT permittivity and Born charges with their ground state (20 atoms, 32 k-points): 38 min on 32 vCPUs (AMD EPYC)"}, {"method": "PBE0", "program": "our DFT code", "structure_from": "PBE0", "calculation": "the dielectric response", "qualified_as": {"refractive index": "of the electrons alone, at long wavelengths", "birefringence": "of the electrons alone, at long wavelengths; in size"}, "caution": "Some of these results are doubtful; see the notes after them.", "values": {"static permittivity": 59.3, "electronic permittivity": 9.73, "refractive index": 3.12, "birefringence": 0.674}, "details": {"static permittivity": "a mean over directions, with 13.4 along a, 89.1 along b and 75.4 along c of the calculated Pnma cell", "electronic permittivity": "a mean over directions, with 7.28 along a, 11.4 along b and 10.6 along c of the calculated Pnma cell", "refractive index": "a mean over directions, with 2.7 along a, 3.37 along b and 3.25 along c of the calculated Pnma cell"}, "vCPU_hours": 49, "longest_run": "Our DFT code, PBE0 DFPT permittivity and Born charges with their ground state (20 atoms, 32 k-points): 30 min on 32 vCPUs (Intel Xeon)"}, {"method": "r²SCAN+rVV10 with independent particles and HSE06's gap", "program": "our DFT code", "structure_from": "r²SCAN+rVV10", "calculation": "an absorption spectrum", "qualified_as": {"electronic permittivity": "a mean over directions", "refractive index": "at long wavelengths; a mean over directions", "birefringence": "at long wavelengths; in size"}, "values": {"electronic permittivity": 11.7, "refractive index": 3.43, "birefringence": 0.284}, "vCPU_hours": 2.4, "longest_run": "Our DFT code, r²SCAN+rVV10 single point with independent-particle optics (20 atoms, 32 k-points, 92 empty bands): 21 min on 4 vCPUs (AMD EPYC)"}, {"method": "r²SCAN0", "program": "our DFT code", "structure_from": "r²SCAN0", "calculation": "the dielectric response", "qualified_as": {"refractive index": "of the electrons alone, at long wavelengths", "birefringence": "of the electrons alone, at long wavelengths; in size"}, "caution": "Some of these results are doubtful; see the notes after them.", "values": {"static permittivity": 61.7, "electronic permittivity": 9.25, "refractive index": 3.04, "birefringence": 0.661}, "details": {"static permittivity": "a mean over directions, with 12.3 along a, 97.4 along b and 75.3 along c of the calculated Pnma cell", "electronic permittivity": "a mean over directions, with 6.93 along a, 10.9 along b and 9.96 along c of the calculated Pnma cell", "refractive index": "a mean over directions, with 2.63 along a, 3.29 along b and 3.16 along c of the calculated Pnma cell"}, "vCPU_hours": 43, "longest_run": "Our DFT code, r²SCAN0 DFPT permittivity and Born charges with their ground state (20 atoms, 32 k-points): 33 min on 32 vCPUs (Intel Xeon)"}, {"method": "r²SCANh", "program": "our DFT code", "structure_from": "r²SCANh", "calculation": "the dielectric response", "qualified_as": {"refractive index": "of the electrons alone, at long wavelengths", "birefringence": "of the electrons alone, at long wavelengths; in size"}, "caution": "Some of these results are doubtful; see the notes after them.", "values": {"static permittivity": 63.5, "electronic permittivity": 10.2, "refractive index": 3.19, "birefringence": 0.639}, "details": {"static permittivity": "a mean over directions, with 14 along a, 91.5 along b and 84.9 along c of the calculated Pnma cell", "electronic permittivity": "a mean over directions, with 7.75 along a, 11.7 along b and 11.1 along c of the calculated Pnma cell", "refractive index": "a mean over directions, with 2.78 along a, 3.42 along b and 3.33 along c of the calculated Pnma cell"}, "vCPU_hours": 29, "longest_run": "Our DFT code, r²SCANh DFPT Γ-point phonons with their ground state (20 atoms, 6 k-points): 24 min on 16 vCPUs (Intel Xeon)"}], "GW and the Bethe–Salpeter equation": [{"method": "r²SCAN+rVV10 with independent particles and G₀W₀'s gap", "program": "our DFT code", "structure_from": "r²SCAN+rVV10", "calculation": "an absorption spectrum", "qualified_as": {"electronic permittivity": "a mean over directions", "refractive index": "at long wavelengths; a mean over directions", "birefringence": "at long wavelengths; in size"}, "notes": ["A shift to G₀W₀'s gap, with no excitons to draw the absorption back down, tends to make the index and its dispersion too low, most where the gap is wide."], "values": {"electronic permittivity": 11.7, "refractive index": 3.42, "birefringence": 0.284}, "vCPU_hours": 32, "longest_run": "Our DFT code, G₀W₀@r²SCAN quasiparticle energies with their ground state (20 atoms, 2 k-points, 1,354 bands, 105 eV screening cutoff): 39 min on 4 vCPUs (AMD EPYC)"}]}, "without_a_value": [{"methods": ["the dielectric response, on HSE06+D3 in our DFT code", "the dielectric response, on HSEsol in our DFT code", "the electrons' response (functional: hse06)"], "why": "It ran, and gave no value of this that we count. Its report says: This tool's values are printed only as calculated, and are too unsure to count as results. The response to a field didn't converge with the k-points of our usual mesh, nor with those of a finer one."}], "notes_on_the_results": {"notes_on_several_methods": [{"methods": ["LDA", "PBEsol in our DFT code, on the structure from PBEsol", "PBE+D3", "revPBE+D3", "r²SCAN in our DFT code, on the structure from r²SCAN", "r²SCAN+D3"], "note": "The k-mesh may be coarse for the vibrations. It wasn't refined further, since a small error in their forces would change the static permittivity by under 4%."}, {"methods": ["PBE", "revPBE", "RPBE", "B3LYP"], "note": "No mean frequency of the polar vibrations is given, since the lowest vibration came out imaginary."}, {"methods": ["PBE", "revPBE", "RPBE", "r²SCAN", "r²SCAN+D3", "r²SCAN+D4", "r²SCAN+rVV10 in our DFT code, on the structure from r²SCAN+rVV10", "B3LYP", "HSE06", "PBE0", "r²SCAN0", "r²SCANh"], "note": "The lowest frequency is too near zero to tell whether the crystal would distort, since for such a vibration a real one under 20 cm⁻¹ can't be told from an imaginary one."}, {"methods": ["B3LYP", "HSE06", "PBE0", "r²SCAN0", "r²SCANh"], "note": "The field's k-mesh was a little too coarse. So the response is corrected by two thirds of the change that r²SCAN shows from that mesh to a converged one, since HSE06's electronic permittivity changed by about that share in our tests."}]}}